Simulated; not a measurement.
{"formula": "ZrNb3Zn8", "space_group": "P3m1", "property": "magnetic moments under pressure", "method": {"name": "r²SCAN, from cells of slightly less and more volume with the shape and atoms relaxed, at 0 K", "program": "dft", "known_error": "In our tests of r²SCAN on three strongly magnetic metals, the net moment's fall with pressure was within 12% of the measured one in two of them, but three times too small in YFe₂, and in 29 crystals whose d ln m/d ln V was 1 or more, another meta-GGA found no magnetic order in half, and typically differed by a factor of two in the rest."}, "notes": ["The remaining notes are on the crystal's structure and ground state.", "r²SCAN can give a metal moments that are too large, or that the real one lacks, and can choose the wrong order."], "structure": {"cell": {"a": 5.077, "c": 8.173}, "sites": [["Zr", "1a", 0, 0, 0], ["Nb", "1a", 0, 0, 0.3679], ["Nb", "1b", "1/3", "2/3", 0.5013], ["Nb", "1b", "1/3", "2/3", 0.8591], ["Zn", "1c", "2/3", "1/3", 0.4322], ["Zn", "1c", "2/3", "1/3", 0.9309], ["Zn", "3d", 0.4942, 0.5058, 0.1874], ["Zn", "3d", 0.8386, 0.1614, 0.6778]], "relaxed_in": "r²SCAN", "starting_structure": "a calculated one from the Alexandria database"}, "values": {"log_moment_slope_with_log_volume": 1.15, "hydrostatic_bulk_modulus_GPa": 141}, "ground_state": {"method": "r²SCAN", "program": "dft", "energy_above_hull_meV_per_atom": 24, "magnetic_order": "antiferromagnetic"}, "notes_on_the_results": {"notes": ["With 2% less and more volume (steps of 0.02 in ln V), and the shape and atoms relaxed, in the same magnetic order, the pressure changes by +2.95 and −2.69 GPa, which is a bulk modulus of 141 GPa. Each 1% of volume changes a by 0.33% and c by 0.34%.", "The integral of the spin density's size, which is 0.19 μB per atom, changes by −2.44% when squeezed and by +2.16% when stretched, so d ln m/d ln V is 1.15."]}, "run_times": {"this_property": ["r²SCAN relaxation in a fixed cell, 5 runs (24 atoms, 300 k-points, spin-polarised): from 2.1 min (2 steps) to 4.0 min (4 steps) on 16 vCPUs (AMD EPYC), summing to 13 min."]}}